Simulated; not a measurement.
{"formula": "Ni2VSn", "space_group": "C2/m", "property": "electric field gradients and quadrupole couplings", "method": {"name": "r²SCAN", "program": "our DFT code", "known_error": "In our tests on 74 crystals, none a known magnet or with a U, 83 quadrupole couplings lay typically 10% from the measured ones, but small ones can be far off, and in four salts with nearly degenerate d orbitals Fe's Mössbauer splittings were mostly 1.6 to 3 times too large."}, "notes": ["The gradients are for atoms at rest. Vzz is the tensor's principal value of largest size. A coupling is the size of eQVzz/h, for the isotope's tabulated quadrupole moment Q (Stone, IAEA, INDC(NDS)-0833, 2021). A site's number counts its element's sites in the structure's order.", "Spin–orbit coupling is left out, which can move the gradients at and beside Sn. In our tests it moved some heavy elements' by next to nothing, and Bi's in Bi₂Se₃ by over half.", "The gradients are those of the magnetic state, whose order, uneven filling of the orbitals or slight distortion can give a site a gradient or an asymmetry that the structure's symmetry forbids. Where it makes a site's atoms differ, the largest is given. An NQR line leaves out the hyperfine field of that order, which would split it.", "The remaining notes are on the crystal's structure and ground state.", "r²SCAN can give a metal moments that are too large, or that the real one lacks, and can choose the wrong order."], "caution": "Some of these results are doubtful; see the notes after them.", "structure": {"cell": {"a": 7.55, "b": 4.149, "c": 7.574, "beta": 113.27}, "sites": [["Ni", "4i", 0.1224, 0, 0.3716], ["Ni", "4i", 0.3746, 0, 0.1251], ["V", "4i", 0.2513, 0, 0.7503], ["Sn", "2a", 0, 0, 0], ["Sn", "2d", 0, 0.5, 0.5]], "relaxed_in": "r²SCAN", "starting_structure": "a measured one from the Crystallography Open Database"}, "values": {"sites": {"Ni1": {"Vzz_1e21_V_per_m2": 0.67, "asymmetry": 0.6, "isotope": "61Ni", "quadrupole_coupling_size_MHz": 2.61, "highest_NQR_line_MHz": 1.38}, "Ni2": {"Vzz_1e21_V_per_m2": 1.27, "asymmetry": 0.26, "isotope": "61Ni", "quadrupole_coupling_size_MHz": 4.96, "highest_NQR_line_MHz": 2.51}, "V": {"Vzz_1e21_V_per_m2": 3.37, "asymmetry": 0.06, "Vzz_axis": "at 51° to its shortest bond (to Ni)", "isotope": "51V", "quadrupole_coupling_size_MHz": 4.24, "highest_NQR_line_MHz": 0.909}, "Sn1": {"Vzz_1e21_V_per_m2": 4.53, "asymmetry": 0.31}, "Sn2": {"Vzz_1e21_V_per_m2": 2.5, "asymmetry": 0.17}}}, "ground_state": {"method": "r²SCAN", "program": "our DFT code", "energy_above_hull_meV_per_atom": 84, "magnetic_order": "antiferromagnetic"}, "notes_on_the_results": {"notes": ["By Löwdin's projections, V's d orbitals hold 3.92 electrons, and dxy + dx²−y² − (dxz + dyz)/2 − dz² is +0.23, with z along the axis of Vzz. These counts move charge from anions to cations, so they compare only between sites with like neighbours, and to about 0.03 electron. A positive imbalance makes Vzz more positive, but uneven p orbitals, which aren't counted, often outweigh it.", "The gradient at Ni1 and Ni2 is less sure than the known error says. In our repeats of gradients over 0.3 × 10²¹ V/m² that passed our other checks, our DFT code's and VASP's sizes differed by over a quarter at 17 of 48 sites of Ni and 12 of 44 of Ir, against 4% of all others.", "At Ni1, Ni2, Sn1 and Sn2, a coarser mesh of k-points may change the gradient by up to a quarter, or by 0.04 × 10²¹ V/m² where it is small.", "The remaining notes are on the crystal's structure and ground state.", "The crystal's structure is within 0.1 Å of space group I4/mmm.", "The crystal's relaxation began in space group Fm-3m with 4 atoms in the primitive cell, and didn't keep that symmetry."]}, "run_times": {"this_property": ["Our DFT code, r²SCAN single point with electric field gradients, with its SCF unconverged (16 atoms, 900 k-points, spin-polarised): 5.0 min on 16 vCPUs (AMD EPYC).", "Our DFT code, r²SCAN single point with electric field gradients, 2 runs (16 atoms, spin-polarised): 3.0 min (900 k-points) and 5.6 min (432 k-points) on 16 vCPUs (AMD EPYC).", "Our DFT code, r²SCAN single point, with its SCF unconverged (16 atoms, 1,024 k-points, spin-polarised): 10 min on 16 vCPUs (AMD EPYC).", "Our DFT code, r²SCAN single point (16 atoms, 1,024 k-points, spin-polarised): 7.1 min on 32 vCPUs (AMD EPYC).", "Together these used 10 vCPU-hours."]}}